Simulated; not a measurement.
{"subject": "GaAlAs₂ with Se on 6.25% of the As sites (1.4×10²¹ cm⁻³)", "series": ["Dopants on 6.25% of the As sites of GaAlAs₂ (1.4×10²¹ cm⁻³)", "Se on As in GaAlAs₂"], "host": {"name": "GaAlAs₂", "space_group": "P-4m2", "conventional_vectors_ang": {"a": [0.0, -4.014, 0.0], "b": [4.014, 0.0, 0.0], "c": [0.0, 0.0, 5.669]}, "about": "Its lattice was relaxed beforehand in our DFT code, with r²SCAN. It's an ordered model of an alloy whose real crystals are usually disordered.", "conduction_edge_at": "R", "valence_edge_at": "Γ"}, "cell": {"about": "One neutral dopant in a periodic cell with the undoped lattice, so the dopants form an ordered array, all of them substitutional, with no pairs, clusters or compensating defects. It doesn't show whether so much can be dissolved, or how much of it would be active in a real sample. In particular, one neutral dopant can't form a negative DX centre by taking another's electron.", "formula": "Ga8Al8As15Se", "nearest_dopants_apart_ang": 9.8, "vectors_ang": [[0.0, 8.028, 5.669], [8.028, 0.0, -5.669], [-8.028, 0.0, -5.669]]}, "structure": {"method": "r²SCAN in VASP 6.6.1 (our patched build), on a k-mesh of 3×3×3, through Γ, with our own optimiser. PBEsol first relaxed 6 starts with no symmetry in a cell of 64 atoms: the dopant on its site, with its neighbours moved out or in, with a bond broken in either of two ways, and shaken. r²SCAN then relaxed the lowest few there, each with the symmetry that it nearly had, and the best once more with no symmetry and a bond stretched. The lowest, and up to three others that might be lower at this concentration, were then relaxed in this cell. A form with less symmetry is taken only if it's lower by about 0.03 eV. In r²SCAN, a dopant whose valence differs from the replaced atom's began with a moment, and unless one is given lost it, or was lower without it. A hybrid's own relaxation, which wasn't run, might trap a carrier that this leaves free. On a k-mesh of 6×6×6, shifted off Γ, the best form's forces were large, so it was relaxed again there.", "site": "As site, beside 2 Al and 2 Ga", "point_group": "mm2", "keeps_the_site's_symmetry": true, "dopant's_move_ang": 0.0, "bonds_ang": ["Al 2.509", "Al 2.509", "Ga 2.608", "Ga 2.608"], "the_replaced_atom's_bonds_ang": ["Al 2.454", "Al 2.454", "Ga 2.460", "Ga 2.460"], "atoms_near_the_dopant_ang": ["Se 0.000 0.000 0.000", "Al 2.047 0.000 1.451", "Al -2.047 0.000 1.451", "Ga 0.000 -2.128 -1.507", "Ga 0.000 2.128 -1.507", "As 1.999 -2.011 2.819", "As -1.999 -2.011 2.819", "As -1.999 2.011 2.819", "As 1.999 2.011 2.819", "As 4.004 0.000 -0.006", "As -4.004 0.000 -0.006", "As 0.000 4.029 0.020", "As 0.000 -4.029 0.020", "As -2.028 -2.002 -2.861", "As 2.028 -2.002 -2.861", "As -2.028 2.002 -2.861", "As 2.028 2.002 -2.861"]}, "lattice_strain": {"method": "r²SCAN in VASP 6.6.1 (our patched build): the doped cell's stress, less the undoped cell's and corrected for the plane waves' cutoff and the forces left on its atoms, over the host's stiffness. This is the strain that would free the cell, to first order, averaged over the dopant's orientations. It includes the free carriers' own effect. The bands below are at the undoped lattice, and the gap's further change is the undoped host's under this strain, in r²SCAN.", "known_error": "Against measured lattices, for 17 dopants in Si, Ge, diamond, GaAs, GaSb and two oxides, the median error in the strain over the dopants' density was 0.25 Å³, or 9%, with every sign right, which passed our check. In those oxides, Nb's in SrTiO₃ was 1% too large, and Sn's in In₂O₃ 37% too small. It has no layered host. ", "mean_linear_strain_percent": 0.205, "by_axis_percent": {"across c": 0.162, "along c": 0.292}, "linear_strain_over_the_dopants'_density_ang3": 1.5, "gap's_further_change_eV": -0.023}, "bands": {"method": "Each method is a self-consistent run in VASP 6.6.1 (our patched build) on the structure above, with a Gaussian smearing of 0.08 eV and no spin–orbit coupling. Our own script unfolds its orbitals by projecting them on the host's Bloch states. A doped cell's band edge is where most of the weight of the host's edge state has gone, so the dopant's own states may lie in the gap beyond it. Where the dopant splits degenerate states, an edge or valley is the mean of those that fold onto one k-point of the cell. Changes are from the same cell with no dopant, and an edge's own shift is against the mean potential at the cores of the host's atoms beyond the dopant's neighbours. A share on an atom is that of the weight within all the atoms' spheres. Carriers count as free where over half of their orbital (or 35%, if that gives a whole number of them) lies on the host's few states nearest the edge, or nearly all on its nearest dozen, and the edge itself holds some. Two filled orbitals that share one such state evenly count as one. The plane waves reach 430 eV, with the PAW files Al_GW, As_GW, Ga_d_GW and Se_GW. The undoped host's Fermi surface for that many carriers comes from fine k-meshes of its primitive cell, in the same method, at 0 K, and gives the rigid bands' values. The unfolded band's shift and slope at 4 pairs of k-points then give the values with the dopant, and those with the same carriers in a uniform background in its place. Those points lie away from the array's Bragg planes, on HSE06's surface for the nearest of 0.5, 1, 2 or 3 carriers in the cell. An ordered array also slows an orbital just by mixing in the host's states that it folds nearby, as a random alloy wouldn't. So the slope is divided by that which the same mixture of up to 14 of the nearest would have in the rigid bands. The Fermi level and the edges keep the array's repulsion between those states, except among nearly level ones, whose mean is taken. The optical mass is ne²/ε₀ωp², with ωp unscreened, so a measured plasma edge lies lower by about √ε∞. It has no enhancement by phonons. None of these functionals has the carriers' dynamical screening, which narrows a real doped crystal's gap, and only the hybrid has part of their exchange. The absorption edge is the lowest vertical transition that the carriers don't block, whether or not it's allowed, with no excitons or band tails. The band that holds no carriers is taken to shift as its edge does.", "known_error": "The masses missed our check against measured plasma energies: for 10 pairs of host and dopant, HSE06's median error was 32%, and the meta-GGAs' 19 to 34%. In HSE06, Mo in In₂O₃ got no mass, and counts as a miss. P in Ge was within 1%, Sn in In₂O₃ about 10% too light, C in GaAs 45% too heavy, and Nb in SrTiO₃ 65% too light. Two labs' masses for Al in ZnO themselves differ by a factor of 1.8. The rise of the absorption edge, or of the Fermi level over the valence edge, missed our check: for 10 donors in oxides and GaN, HSE06's was always above the measured one, by a median of 0.24 eV, or 82%, and the meta-GGAs' by 0.23 to 0.29 eV. It had the right order in 39 of the 41 pairs of one lab's samples that differ by over 0.05 eV. The gap's narrowing by carriers missed our check: for Si in β-Ga₂O₃ and Zn in GaAs, HSE06 gave only about 12% of that inferred from measurements, and the meta-GGAs about 5%. In our tests on F in ZnO and Al in Si, a cutoff of 620 eV with finer grids moved the meta-GGAs' change of gap, Fermi level and mass by at most 1%. For Al in 54 atoms of Si, a finer k-mesh moved HSE06's by 3%, 1% and under 1%. The array's shape matters. For 147 dopants in two shapes of cell, scaled to one concentration, r²SCAN's change of gap differed by a median of 0.012 eV (28% of it), and for one in ten by over 0.04 eV, or more than its own size. Between two shapes of cell, for 120 donors and acceptors in r²SCAN, the dopant's effect on the Fermi level differed by a median of 0.006 eV (2% of its depth), and for one in ten by over 0.04 eV (9%). Its effect on the mass differed by under 4% of the mass for nine in ten. ", "HSE06, a screened hybrid": {"k_mesh": "2×2×2, shifted off Γ", "spin": "It was run without spin.", "outcome": "Each dopant gives 1 free electron to the host's conduction band, or 1.4×10²¹ cm⁻³.", "undoped_gap_eV": 1.824, "gap_change_eV": 0.003, "conduction_edge": {"shift_eV": -0.117, "weight_kept_percent": 98, "on_the_dopant_percent": 2.9, "split_between": [{"shift_eV": -0.179, "weight_percent": 48}, {"shift_eV": -0.058, "weight_percent": 50}]}, "valence_edge": {"shift_eV": -0.12, "weight_kept_percent": 97, "on_the_dopant_percent": 2.8}, "next_valleys": [{"band": "conduction", "at": "Γ", "from_the_edge_when_undoped_eV": 0.049, "change_eV": -0.084}, {"band": "conduction", "at": "0.94 of the way from Γ to M", "from_the_edge_when_undoped_eV": 0.254, "change_eV": 0.023}], "free_electrons": {"with_the_dopant": {"fermi_level_above_the_conduction_edge_eV": 0.494, "fermi_level_above_the_valence_edge_eV": 2.321, "absorption_edge's_rise_eV": 0.457, "optical_mass_in_electron_masses": 0.363, "unscreened_plasma_energy_eV": 2.28}, "undoped_in_a_uniform_background": {"gap_change_eV": -0.018, "fermi_level_above_the_conduction_edge_eV": 0.505, "absorption_edge's_rise_eV": 0.446, "optical_mass_in_electron_masses": 0.352, "unscreened_plasma_energy_eV": 2.31}, "undoped_with_rigid_bands": {"fermi_level_above_the_conduction_edge_eV": 0.515, "absorption_edge's_rise_eV": 0.475, "optical_mass_in_electron_masses": 0.354, "optical_mass_by_axis": {"across c": 0.339, "along c": 0.389}, "unscreened_plasma_energy_eV": 2.31, "states_at_the_fermi_level_per_eV_cm3": 7e+21}}, "band_at_the_fermi_surface": {"slope_over_the_undoped_band's": 0.98, "at_each_pair_of_k_points": [0.99, 1.01, 0.95, 0.97], "with_only_the_seven_nearest_put_down_to_the_array": 0.97, "with_the_array's_own_slowing": 0.95, "weight_kept_percent": 95, "on_the_dopant_percent": 4.4, "mostly_in_its_shell": "s", "on_the_replaced_atom_when_undoped_percent": 2.5}}, "r²SCAN, a meta-GGA": {"k_mesh": "6×6×6, shifted off Γ", "spin": "It was run without spin.", "outcome": "Each dopant gives 1 free electron to the host's conduction band, or 1.4×10²¹ cm⁻³.", "undoped_gap_eV": 1.448, "gap_change_eV": 0.014, "conduction_edge": {"shift_eV": -0.113, "weight_kept_percent": 98, "on_the_dopant_percent": 2.8, "split_between": [{"shift_eV": -0.168, "weight_percent": 48}, {"shift_eV": -0.059, "weight_percent": 50}]}, "valence_edge": {"shift_eV": -0.127, "weight_kept_percent": 97, "on_the_dopant_percent": 2.9}, "next_valleys": [{"band": "conduction", "at": "Γ", "from_the_edge_when_undoped_eV": 0.074, "change_eV": -0.056}, {"band": "conduction", "at": "0.94 of the way from Γ to M", "from_the_edge_when_undoped_eV": 0.303, "change_eV": 0.032}], "free_electrons": {"with_the_dopant": {"fermi_level_above_the_conduction_edge_eV": 0.535, "fermi_level_above_the_valence_edge_eV": 1.997, "absorption_edge's_rise_eV": 0.486, "optical_mass_in_electron_masses": 0.375, "unscreened_plasma_energy_eV": 2.24}, "undoped_in_a_uniform_background": {"gap_change_eV": -0.006, "fermi_level_above_the_conduction_edge_eV": 0.548, "absorption_edge's_rise_eV": 0.479, "optical_mass_in_electron_masses": 0.364, "unscreened_plasma_energy_eV": 2.28}, "undoped_with_rigid_bands": {"fermi_level_above_the_conduction_edge_eV": 0.552, "absorption_edge's_rise_eV": 0.488, "optical_mass_in_electron_masses": 0.365, "optical_mass_by_axis": {"across c": 0.347, "along c": 0.408}, "unscreened_plasma_energy_eV": 2.27, "states_at_the_fermi_level_per_eV_cm3": 7.2e+21}, "rigid_bands'_change_with_spin_orbit_coupling": {"fermi_level's_depth_eV": -0.001, "optical_mass_percent": 0}}, "band_at_the_fermi_surface": {"slope_over_the_undoped_band's": 0.97, "at_each_pair_of_k_points": [1.0, 1.0, 0.95, 0.96], "with_only_the_seven_nearest_put_down_to_the_array": 0.96, "with_the_array's_own_slowing": 0.95, "weight_kept_percent": 95, "on_the_dopant_percent": 4.3, "mostly_in_its_shell": "s", "on_the_replaced_atom_when_undoped_percent": 2.5}}, "TASK, a meta-GGA made for band gaps": {"k_mesh": "6×6×6, shifted off Γ", "spin": "It was run without spin.", "outcome": "Each dopant gives 1 free electron to the host's conduction band, or 1.4×10²¹ cm⁻³.", "undoped_gap_eV": 1.993, "gap_change_eV": -0.001, "conduction_edge": {"shift_eV": -0.133, "weight_kept_percent": 98, "on_the_dopant_percent": 2.8, "split_between": [{"shift_eV": -0.188, "weight_percent": 49}, {"shift_eV": -0.079, "weight_percent": 50}]}, "valence_edge": {"shift_eV": -0.132, "weight_kept_percent": 97, "on_the_dopant_percent": 2.8}, "next_valleys": [{"band": "conduction", "at": "Γ", "from_the_edge_when_undoped_eV": 0.159, "change_eV": -0.039}, {"band": "conduction", "at": "0.94 of the way from Γ to M", "from_the_edge_when_undoped_eV": 0.352, "change_eV": 0.026}], "free_electrons": {"with_the_dopant": {"fermi_level_above_the_conduction_edge_eV": 0.568, "fermi_level_above_the_valence_edge_eV": 2.559, "optical_mass_in_electron_masses": 0.388, "unscreened_plasma_energy_eV": 2.21}, "undoped_in_a_uniform_background": {"gap_change_eV": -0.034, "fermi_level_above_the_conduction_edge_eV": 0.587, "optical_mass_in_electron_masses": 0.376, "unscreened_plasma_energy_eV": 2.24}, "undoped_with_rigid_bands": {"fermi_level_above_the_conduction_edge_eV": 0.586, "optical_mass_in_electron_masses": 0.38, "optical_mass_by_axis": {"across c": 0.363, "along c": 0.421}, "unscreened_plasma_energy_eV": 2.23, "states_at_the_fermi_level_per_eV_cm3": 6.9e+21}}, "band_at_the_fermi_surface": {"slope_over_the_undoped_band's": 0.98, "at_each_pair_of_k_points": [1.01, 1.01, 0.96, 0.97], "with_only_the_seven_nearest_put_down_to_the_array": 0.97, "with_the_array's_own_slowing": 0.95, "weight_kept_percent": 95, "on_the_dopant_percent": 4.4, "mostly_in_its_shell": "s", "on_the_replaced_atom_when_undoped_percent": 2.5}}, "LAK, a meta-GGA made for gaps and bonding": {"k_mesh": "6×6×6, shifted off Γ", "spin": "It was run without spin.", "outcome": "Each dopant gives 1 free electron to the host's conduction band, or 1.4×10²¹ cm⁻³.", "undoped_gap_eV": 1.808, "gap_change_eV": 0.009, "conduction_edge": {"shift_eV": -0.118, "weight_kept_percent": 98, "on_the_dopant_percent": 3.0, "split_between": [{"shift_eV": -0.175, "weight_percent": 48}, {"shift_eV": -0.062, "weight_percent": 50}]}, "valence_edge": {"shift_eV": -0.127, "weight_kept_percent": 97, "on_the_dopant_percent": 2.8}, "next_valleys": [{"band": "conduction", "at": "Γ", "from_the_edge_when_undoped_eV": 0.142, "change_eV": -0.071}, {"band": "conduction", "at": "0.94 of the way from Γ to M", "from_the_edge_when_undoped_eV": 0.247, "change_eV": 0.04}], "free_electrons": {"with_the_dopant": {"fermi_level_above_the_conduction_edge_eV": 0.482, "fermi_level_above_the_valence_edge_eV": 2.299, "absorption_edge's_rise_eV": 0.357, "optical_mass_in_electron_masses": 0.396, "unscreened_plasma_energy_eV": 2.18}, "undoped_in_a_uniform_background": {"gap_change_eV": -0.005, "fermi_level_above_the_conduction_edge_eV": 0.496, "absorption_edge's_rise_eV": 0.357, "optical_mass_in_electron_masses": 0.384, "unscreened_plasma_energy_eV": 2.22}, "undoped_with_rigid_bands": {"fermi_level_above_the_conduction_edge_eV": 0.498, "absorption_edge's_rise_eV": 0.364, "optical_mass_in_electron_masses": 0.385, "optical_mass_by_axis": {"across c": 0.368, "along c": 0.423}, "unscreened_plasma_energy_eV": 2.22, "states_at_the_fermi_level_per_eV_cm3": 7.5e+21}}, "band_at_the_fermi_surface": {"slope_over_the_undoped_band's": 0.97, "at_each_pair_of_k_points": [0.99, 0.99, 0.95, 0.96], "with_only_the_seven_nearest_put_down_to_the_array": 0.96, "with_the_array's_own_slowing": 0.95, "weight_kept_percent": 95, "on_the_dopant_percent": 4.5, "mostly_in_its_shell": "s", "on_the_replaced_atom_when_undoped_percent": 2.5}}, "agreement": "The methods agree on the number of free carriers. At the undoped lattice the gap changes by no more than 0.01 eV in HSE06, TASK and LAK, and widens in r²SCAN. Against the rigid bands', the optical mass changes by no more than 8% in HSE06, r²SCAN, TASK and LAK."}, "run_times": ["PBEsol relaxation of a doped cell in VASP, 6 runs (64 atoms): 314 to 456 s each on 8 vCPUs (AMD EPYC).", "r²SCAN relaxation of a doped cell in VASP, 3 runs (32 to 64 atoms): 1,403 to 4,508 s each on 32 vCPUs (AMD EPYC, Intel Xeon).", "r²SCAN relaxation of a doped cell in VASP (32 atoms): 644 s on 16 vCPUs (AMD EPYC).", "r²SCAN bands of the doped cell in VASP, 2 runs (32 atoms): 602 to 718 s each on 32 vCPUs (AMD EPYC, Intel Xeon).", "r²SCAN stress of the doped cell in VASP, 2 runs (32 atoms): 867 to 1,002 s each on 32 vCPUs (AMD EPYC).", "r²SCAN stress of the undoped cell in VASP (32 atoms): 920 s on 16 vCPUs (AMD EPYC).", "r²SCAN bands of the undoped cell in VASP (32 atoms): 446 s on 32 vCPUs (AMD EPYC).", "r²SCAN bands of the undoped cell with carriers in a uniform background in VASP (32 atoms): 419 s on 32 vCPUs (Intel Xeon).", "TASK bands of the doped cell in VASP (32 atoms): 520 s on 32 vCPUs (AMD EPYC).", "TASK bands of the undoped cell in VASP (32 atoms): 481 s on 32 vCPUs (AMD EPYC).", "TASK bands of the undoped cell with carriers in a uniform background in VASP (32 atoms): 734 s on 32 vCPUs (Intel Xeon).", "LAK bands of the doped cell in VASP (32 atoms): 630 s on 32 vCPUs (AMD EPYC).", "LAK bands of the undoped cell in VASP (32 atoms): 472 s on 32 vCPUs (Intel Xeon).", "LAK bands of the undoped cell with carriers in a uniform background in VASP (32 atoms): 616 s on 32 vCPUs (AMD EPYC).", "HSE06 bands of the doped cell in VASP (32 atoms): 1,015 s on 32 vCPUs (AMD EPYC).", "HSE06 bands of the undoped cell in VASP (32 atoms): 800 s on 32 vCPUs (Intel Xeon).", "HSE06 bands of the undoped cell with carriers in a uniform background in VASP (32 atoms): 1,118 s on 32 vCPUs (AMD EPYC)."]}